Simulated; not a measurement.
{"formula": "Ca3SnSe4", "space_group": "P4/mmm", "property": "lattice thermal conductivity", "of": {"temperature_K": 300}, "method": {"name": "the phonons' Boltzmann equation with three-phonon, four-phonon and isotope scattering, and wave-like tunnelling between branches, on forces from r²SCAN+rVV10", "program": "The DFT code, phono3py 4.13 and FourPhonon 1.3, with our own scripts for the force constants", "known_error": "In our test of r²SCAN near 300 K on 44 crystals that are bonded in three dimensions, it lay typically 13% above single crystals' measured values and 50% above polycrystals', and one in ten was off by a factor of 2."}, "notes": ["The crystal is taken as perfectly ordered, and any mixing of its elements on one kind of site, as in a solid solution, would usually lower the conductivity, and greatly if their masses differ widely.", "The conductivity is a mean over directions, for the perfect lattice as it is at 0 K, whether or not that survives to this temperature.", "The force constants were fitted to the forces in 90 randomly displaced supercells, with Born charges found by perturbation theory with r²SCAN.", "The strongest bonds set the cubic forces' share, which says little of a loosely held atom.", "The carriers' medians are weighted by the heat that each mode carries, and that of the free path needn't be the product of the other two. These medians follow whichever modes still carry the heat, so more scattering can raise them.", "The carriers' speed along a direction is only its part that way, and the figures that name no direction are of the mean.", "Branches are counted from the lowest at each wavevector.", "The phonons' mesh has 1,445 wavevectors, and a listed mode's share of the heat is that of all its equivalent wavevectors together. The modes nearest Γ also stand for the longer waves that the mesh misses, so their shares, and those of the lowest frequencies, depend on the mesh. The four-phonon rates are sampled at random, so the lifetime and share of a mode that is scattered mostly that way can be far off.", "Tunnelling between branches is in the conductivity, and is left out of the shares of the heat and of the medians.", "An element's sites are numbered in the order in which the structure lists them.", "Wavevectors q are in the reciprocal axes of the conventional cell.", "The values leave out spin–orbit coupling."], "caution": "Some of these results are doubtful; see the notes after them.", "values": {"conductivity_W_per_m_K": 4.3, "conductivity_by_axis_W_per_m_K": {"a": 5.2, "b": 5.2, "c": 2.5}, "isotopically_pure_conductivity_W_per_m_K": 4.5, "conductivity_in_100_nm_grains_W_per_m_K": 3.5, "conductivity_by_axis_within_one_100_nm_grain_W_per_m_K": {"a": 4.4, "b": 4.4, "c": 1.8}, "frequency_below_which_heat_is_carried_in_100_nm_grains_cm-1": {"50%": 93, "90%": 141}, "percent_of_heat_by_the_lowest_three_branches_in_100_nm_grains": 31, "lattice_thermal_diffusivity_mm2_per_s": 2.8, "isochoric_heat_capacity_MJ_per_m3_K": 1.52, "heat_carriers": {"median_free_path_nm": 11, "median_speed_km_per_s": 2.1, "median_lifetime_ps": 5.0, "percent_of_heat_capacity_that_carries_half_the_heat": 7.2}, "heat_carriers_along_the_best_direction": {"median_speed_km_per_s": 1.7, "median_lifetime_ps": 4.6, "percent_of_heat_capacity_that_carries_half_the_heat": 4.4}, "heat_carriers_along_the_worst_direction": {"median_speed_km_per_s": 1.8, "median_lifetime_ps": 7.0, "percent_of_heat_capacity_that_carries_half_the_heat": 0.84}, "frequency_below_which_heat_is_carried_cm-1": {"50%": 84, "90%": 136}, "percent_of_heat_by_frequency_cm-1": {"0 to 20": 8, "20 to 40": 15, "40 to 60": 13, "60 to 80": 12, "80 to 100": 19, "100 to 120": 17, "120 to 140": 8, "140 to 160": 2, "160 to 180": 3, "over 180": 4}, "percent_of_heat_by_branch": {"1": 16, "2": 12, "3": 11, "4": 6, "5": 7, "6": 6, "7 to 24": 42}, "modes_that_carry_the_most_heat": [{"branch": 1, "at": "q = (1/17, 0, 0)", "equivalent_wavevectors": 4, "frequency_cm-1": 10, "speed_km_per_s": 2.2, "lifetime_ps": 230, "percent_of_heat": 2.5}, {"branch": 2, "at": "q = (0, 0, 1/5)", "equivalent_wavevectors": 2, "frequency_cm-1": 12, "speed_km_per_s": 2.1, "lifetime_ps": 230, "percent_of_heat": 1.6}, {"branch": 1, "at": "q = (0, 0, 1/5)", "equivalent_wavevectors": 2, "frequency_cm-1": 12, "speed_km_per_s": 2.1, "lifetime_ps": 230, "percent_of_heat": 1.6}, {"branch": 3, "at": "q = (1/17, 0, 1/5)", "equivalent_wavevectors": 8, "frequency_cm-1": 33, "speed_km_per_s": 4.5, "lifetime_ps": 16, "percent_of_heat": 1.4}, {"branch": 1, "at": "q = (2/17, 1/17, 0)", "equivalent_wavevectors": 8, "frequency_cm-1": 23, "speed_km_per_s": 2.2, "lifetime_ps": 70, "percent_of_heat": 1.1}, {"branch": 2, "at": "q = (1/17, 1/17, 0)", "equivalent_wavevectors": 4, "frequency_cm-1": 14, "speed_km_per_s": 2.2, "lifetime_ps": 110, "percent_of_heat": 1.1}, {"branch": 3, "at": "q = (1/17, 0, 0)", "equivalent_wavevectors": 4, "frequency_cm-1": 22, "speed_km_per_s": 4.6, "lifetime_ps": 18, "percent_of_heat": 0.9}, {"branch": 1, "at": "q = (3/17, 1/17, 0)", "equivalent_wavevectors": 8, "frequency_cm-1": 32, "speed_km_per_s": 2.1, "lifetime_ps": 53, "percent_of_heat": 0.8}], "heat_capacity_weighted_anharmonic_linewidth_percent_of_frequency": 2.4, "cubic_forces_at_classical_thermal_displacements_percent_of_harmonic": 21, "four_phonon_percent_of_heat_carrying_phonons_scattering": 20, "tunnelling_percent_of_conductivity": 5}, "structure": {"cell": {"a": 4.193, "c": 11.908}, "sites": [["Ca", "1a", 0, 0, 0], ["Ca", "2h", 0.5, 0.5, 0.2494], ["Sn", "1b", 0, 0, 0.5], ["Se", "1c", 0.5, 0.5, 0], ["Se", "1d", 0.5, 0.5, 0.5], ["Se", "2g", 0, 0, 0.2478]], "relaxed_in": "r²SCAN+rVV10", "starting_structure": "a calculated one, made by putting other elements into a structure from the Materials Project or the Crystallography Open Database and relaxing it with the learned potential PET-OMat"}, "ground_state": {"method": "r²SCAN+rVV10", "program": "dft", "energy_above_hull_meV_per_atom": 22, "magnetic_order": "none"}, "notes_on_the_results": {"notes": ["The conductivity would be 34% higher without four-phonon scattering, and 5% lower in the relaxation-time approximation.", "Our own correction for the longest sound waves, which phono3py's mesh samples poorly, gives 5% of the conductivity.", "The grains' walls are taken to scatter every phonon. The conductivity in grains includes 0.23 W/(m K) of tunnelling, which was calculated again with the walls' scattering added to the modes' widths. The values by axis within one grain include tunnelling.", "Tunnelling isn't calculated again for the mean values without four-phonon scattering and with one isotope of each element, but is held at 0.23 W/(m K).", "By the fitted force constants, the lowest optical mode at Γ is 45 cm⁻¹, moving the atoms mostly perpendicular to c, with 94% of its kinetic energy on Se (81% on Se2); and the lowest mode of the waves that double the cell, at Z, is 29 cm⁻¹, moving the atoms mostly perpendicular to c, with 67% of its kinetic energy on Se (39% on Se3 and 28% on Se1) and 33% on Ca (19% on Ca2 and 14% on Ca1). Under 40 cm⁻¹ the fit can be off by tens of cm⁻¹, and can hide a weak instability. A mode can be low because its atoms are heavy, so these shares needn't show which atom is held most loosely. But a separate calculation by frozen waves gave 29 cm⁻¹ for the lowest optical mode at Γ and 8 cm⁻¹ for the lowest mode of the waves that double the cell. So at least one of the two calculations is off there, and the conductivity may be too.", "In its harmonic spectrum, by frozen waves, a mode at Γ or on the zone's boundary is too soft, beside the calculation's noise, to be sure of its frequency or that it's real.", "The remaining notes are on the crystal's structure and ground state.", "In r²SCAN+rVV10, a gap as narrow as this crystal's is often half the real one, or less."]}, "run_times": {"this_property": ["Drawing of randomly displaced supercells: 1 s on 4 vCPUs (AMD EPYC).", "r²SCAN+rVV10 single point, 94 runs: from 21 s (24 atoms, 24 k-points) to 7.3 min (40 atoms, 24 k-points) on 4 vCPUs, summing to 1.8 h.", "r²SCAN DFPT permittivity and Born charges with their ground state (8 atoms, 196 k-points, 1,280-point k-mesh for the density and further k-points of its own for the field's response): 5.0 min on 4 vCPUs (AMD EPYC 9R45).", "phono3py and FourPhonon, phonon Boltzmann transport with three-phonon scattering and randomly sampled four-phonon processes, after a fit of force constants to given forces (8 atoms, 1,445 three-phonon q-points): 3.8 min on 16 vCPUs (AMD EPYC).", "Together these used 8.5 vCPU-hours."]}}